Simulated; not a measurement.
{"formula": "NbO", "space_group": "Pm-3m", "property": "dilute substitutional solute", "of": {"solute": "Si"}, "method": {"name": "r²SCAN supercell, relaxed in a fixed cell and corrected for its strain", "program": "dft", "known_error": "In pure non-magnetic metals, plain r²SCAN missed 22 measured heats of solution by 0.13 eV on average and up to 0.5, 32 changes of volume by 0.6 Å³ and up to 3.8, with transition metals' the worst, and 18 bindings with a vacancy by 0.07 eV and up to 0.2, and all three heats at saturation were 0.3 to 0.7 eV too high; no compound was checked."}, "notes": ["One atom of Si took the place of one of Nb or O in a supercell of 54 atoms that repeats every 9.4 Å, and the atoms were relaxed in the fixed cell. Each of two unlike sites was calculated."], "values": {"replaces": "Nb", "heat_of_solution_from_its_element_eV": 2.36, "chemical_potential_of_the_replaced_atom_for_that_heat_from_its_element_eV": -0.38, "heat_of_solution_at_saturation_eV": 3.7, "change_of_volume_Å3_per_solute_atom": 0.0, "strongest_binding_with_a_neighbouring_vacancy_that_is_not_rare_at_that_chemical_potential_eV": 0.51, "that_vacancy_is_of": "Nb"}, "structure": {"cell": {"a": 4.217}, "sites": [["Nb", "3c", 0, 0.5, 0.5], ["O", "3d", 0.5, 0, 0]], "relaxed_in": "r²SCAN", "starting_structure": "a measured one from the Crystallography Open Database"}, "ground_state": {"method": "r²SCAN", "program": "dft", "energy_above_hull_meV_per_atom": 0, "magnetic_order": "none"}, "notes_on_the_results": {"notes": ["Its heat of solution on Nb is 2.36 eV, counted from Si (space group Fd-3m). That is for the growth of the host that favours the solute most, with a chemical potential, counted from the element at 0 K, of −0.38 eV for Nb, in equilibrium with solid Nb₂O₃ (structure by analogy). The heat would be 3.53 eV on O, in the growth that favours each. So those differences needn't be site preferences. The Si prefers the site of Nb to that of O by 1.55 eV where the host is grown poorest in Nb, and the site of Nb to that of O by 0.79 eV where it is poorest in O. At saturation the heat on Nb is 3.70 eV, with chemical potentials, counted from the elements at 0 K, of −1.34 eV for Si and −0.38 eV for Nb, in equilibrium with solid Nb₂O₃ (structure by analogy) and solid Nb₅Si₃ from the Materials Project. That heat depends on how stable solid Nb₂O₃ really is, for which only a predicted structure was used. The higher the heat at saturation, the less dissolves.", "With the Si on Nb, relaxing moves the nearest atoms: 4 O by between 0.01 Å inwards and 0.15 Å outwards. The Si ends 0.41 Å off the site, and as nearest neighbours has 4 O at 1.82 to 2.57 Å. By the cell's stress and the host's bulk modulus, each atom of Si would hardly change the crystal's volume, by 0.0 Å³. This state has no moments, and no run started with one on the solute.", "On O the Si would change the volume by +11.7 Å³, ends 0.70 Å off the site, and has 4 Nb at 2.37 Å and 4 O at 2.73 Å.", "Its binding energy with a vacancy of Nb at 2.98 Å is 0.51 eV, so they attract. There the Si, which is on Nb, moves 0.37 Å towards the empty site. With other neighbours it is 1.18 eV for O at 2.11 Å. Each is counted from the solute and the vacancy in cells of their own, with every cell corrected for its strain. A lone vacancy takes 1.19 eV on Nb and 2.02 eV on O, in the growth for which the heat of solution is given. A kind that takes over 0.3 eV more than the cheapest is rare, and its binding doesn't count.", "No site between the atoms was calculated. Each cell was relaxed again after the Si, or a lone vacancy's neighbour, had been pushed 0.3 Å off its place, so that no symmetry could hold it. That lowered the cell's energy by 0.22 eV for the lone Si on Nb and 0.32 eV for the lone Si on O, and the results above are for those forms. A lower form may still have been missed. Zero-point motion and the entropy of vibrations are left out."]}, "run_times": {"this_property": ["Choice of a supercell: 3 s on 16 vCPUs (Intel Xeon).", "r²SCAN single point, 19 runs: from 18 s (6 atoms, 1,944 k-points) to 3.7 min (53 atoms, 6×6×6 k-mesh) on 16 vCPUs (AMD EPYC), summing to 31 min.", "r²SCAN relaxation in a fixed cell, 20 runs (3×3×3 k-mesh): from 24 s (54 atoms, 4 steps) to 64 s (53 atoms, 10 steps) on 16 vCPUs (AMD EPYC), summing to 15 min.", "Together these used 12 vCPU-hours.", "Its runs, timed or not, include those on the perfect crystal, but not any shared ones behind its elements' energies and its competing phases."]}}